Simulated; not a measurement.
{"formula": "C5H13ClN2O2S", "space_group": "P2_1/m", "property": "orbital make-up of the electronic states", "method": {"name": "r²SCAN+rVV10, with Löwdin's projections of the states", "program": "our DFT code", "known_error": "In our tests on 61 crystals, our DFT code and VASP agreed within 0.05 eV on a centre and 1 point on a share nine times in ten, but another choice of orbitals often changes a share by 10 to 60% of itself, and typically moves a centre by 0.1 eV, or by 0.3 for an early metal's d and 0.7 for a metal's p."}, "notes": ["Our DFT code projects the states on free atoms' orbitals, made orthogonal by Löwdin's method, and our own script averages over energy, so counts and shares are approximate.", "A shell's centre is the mean energy of the middle 80% of its filled states, over all its element's atoms, and its marks are the means around their 10% and 90% points. Its count includes its share of the bonds, so a formally empty shell has one too.", "Energies are from the valence-band top, and states are counted down to −12 eV. A shell may have gaps between its marks, so its centre is a mean and needn't be a level. Weight in a distant band can pull a mark far out, and the centre too.", "The shares of the highest filled and the lowest empty state are means over any states that are degenerate with them. Those within 0.3 eV can differ, since a flatter band nearby can outweigh that state.", "The remaining notes are on the crystal's structure and ground state.", "In a crystal of molecules, the gap in r²SCAN+rVV10 was typically 35 to 45% narrower than by G₀W₀ in our tests."], "caution": "Some of these results are doubtful; see the notes after them.", "structure": {"cell": {"a": 5.996, "b": 9.018, "c": 7.88, "beta": 101.17}, "sites": [["C", "2e", 0.1091, 0.25, 0.497], ["C", "4f", 0.2487, 0.6134, 0.2861], ["C", "4f", 0.3803, 0.6143, 0.1409], ["H", "2e", 0.1778, 0.25, 0.3781], ["H", "2e", 0.5685, 0.25, 0.0579], ["H", "2e", 0.8421, 0.25, 0.0264], ["H", "4f", 0.0667, 0.6021, 0.2316], ["H", "4f", 0.16, 0.1498, 0.5718], ["H", "4f", 0.3045, 0.5181, 0.368], ["H", "4f", 0.3302, 0.5177, 0.0595], ["H", "4f", 0.4368, 0.1123, 0.8109], ["O", "4f", 0.257, 0.6124, 0.6575], ["N", "2e", 0.6705, 0.25, 0.9664], ["N", "2e", 0.7036, 0.25, 0.6096], ["S", "2e", 0.8107, 0.25, 0.4313], ["Cl", "2e", 0.1928, 0.25, 0.0684]], "relaxed_in": "r²SCAN+rVV10", "starting_structure": "a measured one from the Crystallography Open Database"}, "values": {"filled_shells": {"C 2p": {"electrons_per_atom": 3.0, "centre_eV": -5.04, "lower_mark_eV": -8.3, "upper_mark_eV": -2.7}, "H 1s": {"electrons_per_atom": 0.6, "centre_eV": -5.35, "lower_mark_eV": -9.6, "upper_mark_eV": -2.7}, "O 2p": {"electrons_per_atom": 4.8, "centre_eV": -3.22, "lower_mark_eV": -6.8, "upper_mark_eV": -1.7}, "N 2p": {"electrons_per_atom": 3.6, "centre_eV": -5.81, "lower_mark_eV": -10.4, "upper_mark_eV": -0.7}, "S 3p": {"electrons_per_atom": 1.4, "centre_eV": -6.62, "lower_mark_eV": -8.4, "upper_mark_eV": -4.0}, "Cl 3p": {"electrons_per_atom": 5.7, "centre_eV": -0.44, "lower_mark_eV": -1.2, "upper_mark_eV": -0.1}}, "shares_within_0.3_eV_of_the_valence_band_top_percent": {"Cl 3p": 71, "N 2p": 15, "C 2p": 7, "H 1s": 4, "O 2p": 1, "the rest": 2}, "shares_within_0.3_eV_of_the_conduction_band_bottom_percent": {"H 1s": 41, "C 2p": 11, "O 2p": 3, "S 3p": 2, "N 2p": 1, "the rest": 42}, "shares_of_the_highest_filled_state_percent": {"Cl 3p": 57, "N 2p": 25, "C 2p": 9, "H 1s": 6, "O 2p": 1, "the rest": 3}, "shares_of_the_lowest_empty_state_percent": {"H 1s": 42, "C 2p": 10, "O 2p": 2, "N 2p": 1, "S 3p": 1, "the rest": 43}}, "ground_state": {"method": "r²SCAN+rVV10", "program": "our DFT code", "energy_above_hull_meV_per_atom": 175, "magnetic_order": "none"}, "notes_on_the_results": {"notes": ["What a shell has below the lowest energy that is counted, as in the 2s bands of N, O and F, is left out, so its count can be short. That limit may run through a band here, so the marks and centres of N 2p may depend on it.", "The rest of the states lies in shells that aren't named, such as most elements' outer s, or in no orbital, as between the atoms. At the conduction-band bottom it is so large that the named shells are a poor description."]}, "run_times": {"this_property": ["Our DFT code, r²SCAN+rVV10 single point with density of states (48 atoms, 60 k-points, 420-point k-mesh for the density of states): 38 s on 16 vCPUs (AMD EPYC)."]}}